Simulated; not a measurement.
{"formula": "Y2Pt4Al3Si", "space_group": "P-4m2", "property": "plasma frequency and Fermi velocity", "method": {"name": "r²SCAN", "program": "The DFT code and BoltzTraP2 26.3.1", "known_error": "In our tests on 28 metals, its plasma frequencies missed the measured ones by 13% in the median and were mostly too high, most of all in the magnets Fe and FeSn, at 1.7 and 2.6 times the measured."}, "notes": ["BoltzTraP2 interpolated the bands from 288 irreducible k-points. The sums over the Fermi surface are at 300 K, without spin–orbit coupling. The plasma frequency is Drude's, unscreened. All electrons are taken to have one mean free path λ, which isn't calculated. Correlations that make electrons heavier are left out."], "structure": {"cell": {"a": 4.143, "c": 10.409}, "sites": [["Y", "2g", 0, 0.5, 0.2581], ["Pt", "1a", 0, 0, 0], ["Pt", "1b", 0.5, 0.5, 0], ["Pt", "2g", 0, 0.5, 0.6306], ["Al", "1c", 0.5, 0.5, 0.5], ["Al", "2g", 0, 0.5, 0.8655], ["Si", "1d", 0, 0, 0.5]], "relaxed_in": "r²SCAN", "starting_structure": "a calculated one from the Alexandria database"}, "values": {"plasma_frequency_eV": 3.87, "rms_fermi_velocity_1e5_m_per_s": 5.71, "resistivity_times_mean_free_path_1e-16_ohm_m2": 19.0, "lowest_plasma_frequency_eV": 2.35, "highest_plasma_frequency_eV": 4.44, "resistivity_times_mean_free_path_along_best_axis_1e-16_ohm_m2": 14.3, "resistivity_times_mean_free_path_along_worst_axis_1e-16_ohm_m2": 55.7}, "ground_state": {"method": "r²SCAN", "program": "dft", "energy_above_hull_meV_per_atom": 28, "magnetic_order": "none"}, "notes_on_the_results": {"notes": ["The plasma frequency is 4.44 eV in the ab plane and 2.35 along c, with a root mean square of 3.87. On their own k-mesh, these sums have 0.31 states per eV and atom at the Fermi level.", "The resistivity times λ is 14.3 × 10⁻¹⁶ Ω m² in the ab plane and 55.7 along c, with a harmonic mean of 19.0."]}, "run_times": {"this_property": ["r²SCAN single point with band energies (10 atoms, 256 k-points, bands at 50 k-points): 18 s on 4 vCPUs (AMD EPYC).", "r²SCAN single point with band energies, 4 runs (10 atoms, 256 k-points): from 13 s (bands at 126 k-points) to 19 s (bands at 320 k-points) on 16 vCPUs (AMD EPYC), summing to 64 s.", "BoltzTraP2, band interpolation and Boltzmann transport, 3 runs (10 atoms, 8 bands): from 4 s (50 irreducible k-points) to 5 s (288 irreducible k-points) on 4 vCPUs (AMD EPYC), summing to 14 s.", "Together these used 19 vCPU-minutes."]}}